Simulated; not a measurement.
{"formula": "Sc2Ni3Pt3", "space_group": "Pmmm", "property": "electric field gradients and quadrupole couplings", "method": {"name": "r²SCAN", "program": "our DFT code", "known_error": "These runs use our DFT code's usual PAW data, as the ground state did."}, "notes": ["The gradients are for atoms at rest. Vzz is the tensor's principal value of largest size. A coupling is the size of eQVzz/h, for the isotope's tabulated quadrupole moment Q (Stone, IAEA, INDC(NDS)-0833, 2021). A site's number counts its element's sites in the structure's order.", "Spin–orbit coupling is left out, which can move the gradients at and beside Pt. In our tests it moved some heavy elements' by next to nothing, and Bi's in Bi₂Se₃ by over half.", "The gradients are those of the magnetic state, whose order, uneven filling of the orbitals or slight distortion can give a site a gradient or an asymmetry that the structure's symmetry forbids. Where it makes a site's atoms differ, the largest is given. An NQR line leaves out the hyperfine field of that order, which would split it.", "The remaining notes are on the crystal's structure and ground state.", "r²SCAN can give a metal moments that are too large, or that the real one lacks, and can choose the wrong order."], "caution": "Some of these results are doubtful; see the notes after them.", "values": {"sites": {"Sc": {"Vzz_1e21_V_per_m2": 1.0, "asymmetry": 0.85, "isotope": "45Sc", "quadrupole_coupling_size_MHz": 5.32, "highest_NQR_line_MHz": 1.05}, "Ni1": {"Vzz_1e21_V_per_m2": -0.58, "asymmetry": 0.96, "isotope": "61Ni", "quadrupole_coupling_size_MHz": 2.26, "highest_NQR_line_MHz": 1.29}, "Ni2": {"Vzz_1e21_V_per_m2": 1.09, "asymmetry": 0.49, "isotope": "61Ni", "quadrupole_coupling_size_MHz": 4.27, "highest_NQR_line_MHz": 2.22}, "Pt1": {"Vzz_1e21_V_per_m2": 13.8, "asymmetry": 0.76, "Vzz_axis": "along c"}, "Pt2": {"Vzz_1e21_V_per_m2": -14.9, "asymmetry": 0.22, "Vzz_axis": "along a"}, "Pt3": {"Vzz_1e21_V_per_m2": 14.2, "asymmetry": 0.81, "Vzz_axis": "along c"}}}, "structure": {"cell": {"a": 3.869, "b": 3.881, "c": 7.576}, "sites": [["Sc", "2q", 0, 0, 0.2457], ["Ni", "1b", 0.5, 0, 0], ["Ni", "2t", 0.5, 0.5, 0.244], ["Pt", "1d", 0.5, 0, 0.5], ["Pt", "1e", 0, 0.5, 0], ["Pt", "1g", 0, 0.5, 0.5]], "relaxed_in": "r²SCAN", "starting_structure": "a calculated one from the Alexandria database"}, "ground_state": {"method": "r²SCAN", "program": "our DFT code", "energy_above_hull_meV_per_atom": 9, "magnetic_order": "ferromagnetic"}, "notes_on_the_results": {"notes": ["By Löwdin's projections in our DFT code, Pt1's d orbitals hold 9.00 electrons, and dxy + dx²−y² − (dxz + dyz)/2 − dz² is −0.05, with z along the axis of Vzz; Pt2's d orbitals hold 9.03 electrons, and dxy + dx²−y² − (dxz + dyz)/2 − dz² is +0.01, with z along the axis of Vzz; Pt3's d orbitals hold 9.00 electrons, and dxy + dx²−y² − (dxz + dyz)/2 − dz² is −0.05, with z along the axis of Vzz. These counts move charge from anions to cations, so they compare only between sites with like neighbours, and to about 0.03 electron. A positive imbalance makes Vzz more positive, but uneven p orbitals, which aren't counted, often outweigh it.", "The gradient at Pt1, Pt2 and Pt3 is what is left of large parts that cancel.", "The gradient at Ni1 and Ni2 is less sure than the known error says. In our repeats of gradients over 0.3 × 10²¹ V/m² that passed our other checks, our DFT code's and VASP's sizes differed by over a quarter at 17 of 48 sites of Ni, against 4% of the sites of most other elements.", "At Sc, Ni1 and Ni2, a coarser mesh of k-points may change the gradient by up to a quarter, or by 0.04 × 10²¹ V/m² where it is small.", "We haven't compared a gradient at Pt1, Pt2 and Pt3 with measurement, so the known error doesn't cover it.", "Where the asymmetry is near 1, Vzz's sign and axis say little.", "The remaining notes are on the crystal's structure and ground state.", "Another structure of this formula, one built by analogy with a form of Sc₂Rh₃Pt₃, in space group Pmmm too but with its atoms arranged differently, lies 6 meV per atom below the crystal."]}, "run_times": {"this_property": ["Our DFT code, r²SCAN single point with electric field gradients (8 atoms, 3,564 k-points, spin-polarised): 2.5 min on 16 vCPUs (Intel Xeon).", "Our DFT code, r²SCAN single point with electric field gradients on a coarser k-mesh as a check (8 atoms, 1,584 k-points, spin-polarised): 46 s on 16 vCPUs (Intel Xeon).", "Our DFT code, r²SCAN single point (8 atoms, 800 k-points, spin-polarised): 28 s on 16 vCPUs (AMD EPYC).", "Together these used 59 vCPU-minutes."]}}